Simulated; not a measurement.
{"material": "amorphous Sn₅₉Zn₄₁ oxide", "nominal_atomic_percent": {"O": 61.39, "Sn": 22.78, "Zn": 15.83}, "how_its_cells_were_made": "The learned potential PET-MAD-S 1.6 cooled 6 melts of about 101 atoms (starting temperature 3300 to 3700 K) at 73 to 240 K/ps, with its pressure corrected to DFT's, to 45% of their starting temperature, and then to 300 K in a few ps. VASP, in r²SCAN+rVV10 without spin, then relaxed each glass's atoms and volume at 0 K. Springs kept the hot anions from pairing. So fast a quench leaves more disorder than a real glass has, and the composition may really crystallise or unmix.", "cell": "Number 1 of 6. One cell's values scatter about the glass's.", "atoms_in_the_cell": {"O": 62, "Sn": 23, "Zn": 16}, "structure": {"method": "A learned potential's quench, last relaxed in r²SCAN+rVV10 by our DFT code.", "cubic_cell_side_angstrom": 10.814, "positions_angstrom": {"O": [[0.64, 4.36, 5.32], [1.21, 7.58, 1.15], [1.36, 2.19, 6.71], [3.11, 0.13, 5.13], [4.46, 8.5, 5.16], [9.22, 9.4, 3.53], [7.54, 7.42, 4.33], [10.3, 0.19, 5.31], [1.91, 8.54, 9.52], [0.93, 8.73, 3.9], [1.24, 3.65, 9.15], [0.08, 9.07, 7.17], [5.86, 0.59, 3.05], [0.86, 3.41, 1.25], [3.79, 7.46, 7.95], [3.1, 2.66, 3.69], [2.24, 7.2, 5.71], [8.14, 4.93, 4.78], [8.74, 7.5, 1.22], [5.56, 9.69, 8.19], [8.31, 8.54, 6.67], [7.63, 4.36, 2.06], [4.2, 10.7, 10.6], [3.36, 4.65, 6.87], [6.25, 2.48, 0.95], [10.8, 10.25, 1.65], [9.57, 3.01, 7.05], [1.16, 6.19, 8.07], [2.92, 9.92, 7.67], [6.34, 6.95, 2.14], [3.79, 2.02, 8.56], [6.67, 1.34, 9.41], [8.6, 0.17, 7.66], [5.56, 0.8, 6.04], [3.94, 8.3, 2.59], [8.48, 1.04, 1.8], [5.0, 3.91, 9.83], [1.72, 1.0, 0.07], [3.18, 0.03, 2.51], [10.09, 7.56, 9.35], [7.58, 8.01, 9.3], [2.58, 5.75, 10.69], [8.61, 5.62, 7.73], [4.89, 5.64, 4.57], [6.9, 6.02, 10.54], [9.22, 9.93, 10.24], [10.45, 5.49, 0.03], [0.71, 1.57, 3.28], [8.74, 2.16, 4.1], [2.28, 5.77, 2.97], [0.53, 0.41, 8.55], [5.73, 3.06, 3.94], [4.64, 7.84, 10.8], [10.22, 6.31, 2.94], [3.6, 2.6, 0.81], [9.67, 1.71, 10.34], [6.16, 6.52, 6.73], [8.61, 4.07, 9.81], [10.12, 6.99, 5.5], [6.41, 3.43, 7.0], [6.64, 9.88, 0.82], [4.52, 5.12, 1.66]], "Sn": [[10.43, 8.32, 2.15], [4.9, 1.76, 10.24], [6.75, 7.99, 0.47], [7.17, 2.23, 2.75], [2.85, 9.35, 3.92], [3.96, 9.15, 9.37], [10.47, 3.46, 10.43], [6.09, 4.46, 0.64], [4.14, 6.52, 6.19], [8.13, 6.16, 2.86], [10.02, 8.96, 5.33], [1.83, 8.12, 7.47], [9.79, 0.57, 3.23], [2.16, 1.71, 1.86], [1.38, 4.3, 7.24], [3.37, 6.78, 1.43], [8.71, 6.12, 9.67], [1.01, 6.8, 10.06], [4.61, 1.36, 4.37], [8.18, 6.56, 6.05], [0.06, 0.14, 10.53], [9.13, 9.14, 8.43], [10.26, 1.17, 7.09]], "Zn": [[6.67, 0.78, 7.59], [5.62, 7.6, 3.84], [7.96, 3.66, 8.02], [4.73, 3.58, 7.83], [2.93, 3.9, 10.34], [9.51, 3.62, 5.17], [0.71, 5.19, 1.95], [3.85, 4.46, 3.38], [7.81, 0.52, 10.79], [4.92, 10.3, 1.63], [2.33, 0.97, 8.06], [4.51, 10.04, 6.47], [0.91, 6.25, 4.54], [1.5, 2.43, 4.81], [6.29, 8.01, 7.83], [6.28, 4.3, 5.31]]}}, "density": {"method": "The volume that VASP's r²SCAN+rVV10 gave after the learned potential's quench.", "known_error": "It was 4% from the measured density (root mean square) in 45 oxide glasses and dense films.", "g_per_cm3": 6.26}, "thermal_conductivity": {"method": "Calculated by the harmonic theory of Allen and Feldman, in r²SCAN+rVV10 without spin, by our plane-wave PAW DFT code. That relaxed the cell's atoms again at its volume, to 0.003 eV/Å, and found its force constants by perturbation theory, at 500 eV and Γ. They were interpolated to 4×4×4 wavevectors, with the long-ranged forces of the Born charges. A mode's diffusivity sums its couplings to the others by the heat flux, and we gave that sum's delta function a Gaussian's standard deviation of 1 meV, which is four spacings of the lower half of the modes. The modes have Bose–Einstein statistics, and the structure is frozen at every temperature. Anharmonicity, the long free paths of sound waves, any electrons' heat and a film's interfaces are left out.", "known_error": "It usually reads low, and it failed its check on films. For about 55 bulk oxide glasses at room temperature, it gave a median 0.8 of the measured value, and 0.65 to 1.1 for eight in ten. About a quarter of those were measured as diffusivities, which we multiplied by our own heat capacities. For 19 oxide and nitride films the median was 0.8 too, but that range was 0.5 to 1.6, and it predicted the changes between one laboratory's films no better than assuming none. In–Zn and In–Ga–Zn oxides read 0.45 to 0.75, and no oxide of Hf or Zr could be checked. Other temperatures are nearly unchecked, and the cold values can be much lower still, as Si₃N₄'s was at 100 K.", "at_300_k_w_per_m_k": 0.783, "along_x_y_and_z_at_300_k_w_per_m_k": [0.783, 0.754, 0.811], "by_temperature_w_per_m_k": {"100 K": 0.436, "150 K": 0.575, "200 K": 0.67, "250 K": 0.737, "300 K": 0.783, "400 K": 0.839, "500 K": 0.87, "600 K": 0.888}}, "dielectric_response": {"method": "Perturbation theory in r²SCAN+rVV10 by our DFT code, on a shifted 2×2×2 mesh, with the ions' part from the harmonic modes at Γ. One soft mode can dominate that part in a cell.", "known_error": "These weren't themselves checked against measurements. In 356 oxide cells both constants were a median 2% above those of a method in VASP, whose static constant erred by about 25% against measured oxides. That one was 1.6 to 1.8 times too high for five of nine films with much La or Zr, and only 0.4 to 0.6 of the four highest measured constants, those of Nb₂O₅, SrTa₂O₆, LaLuO₃ and a bismuth borate.", "electronic_dielectric_constant": 4.28, "static_dielectric_constant": 15.3, "mean_born_charges_e": {"O": -2.06, "Sn": 4.0, "Zn": 2.21}}, "notes_on_the_results": {"remarks": ["1 of the 6 melts showed Bragg peaks at first, and ended amorphous only when cooled again, faster."]}, "run_times": ["r²SCAN+rVV10 relaxation, perturbation theory with a field and Allen–Feldman sums in our DFT code (101 atoms): 701 s on 16 vCPUs (AMD EPYC)."]}